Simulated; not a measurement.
{"formula": "BaCu2Al3", "space_group": "P6/mmm", "property": "optical response and colour of a metal", "method": {"name": "r²SCAN", "program": "dft", "known_error": "In our tests on 21 metals, its reflectance near 633 nm missed the measured one by 4 percentage points in the median, but by 19 to 28 in copper, TiN and AuAl₂, and in an earlier test by 38 in VN."}, "notes": ["The spectrum is that of independent particles, without local fields or spin–orbit coupling. The free electrons' damping isn't calculated, but taken as 0.1 eV. The transitions between bands are smeared by 0.1 eV, and their lifetimes, which would smooth peaks and dips, are left out.", "A reflectance is a flat surface's at normal incidence, and the colour is that of its mirror reflection in daylight. They and ε are means over polarisations. The film is free-standing and has that mean ε, and the sunlight is AM1.5G. The sphere is far smaller than the wavelength, and a value for a range is a mean over photon energy.", "r²SCAN puts the filled d bands of Cu too high, so any transitions from them begin too low, in a true metal by some tenths of an eV.", "The lowest plasmon is taken as the first energy at which ε₁ rises through zero with an ε₂ under 2, or under 5 if that zero is sharp. The strongest peak of energy loss can lie far higher. Over 8 eV ε₁ often grazes zero, so the plasmon can be many eV wide, and another zero could have counted. Its energy hasn't been tested against measurement."], "caution": "The crystal's structure or ground state is in some doubt; see the notes after the results.", "structure": {"cell": {"a": 5.662, "c": 4.144}, "sites": [["Ba", "1a", 0, 0, 0], ["Cu", "2c", "1/3", "2/3", 0], ["Al", "3g", 0.5, 0, 0.5]], "relaxed_in": "r²SCAN", "starting_structure": "a calculated one from the Alexandria database"}, "values": {"unscreened_plasma_energy_of_free_electrons_eV": 4.91, "least_unscreened_plasma_energy_over_polarisations_eV": 4.7, "polarisation_of_plasmon_and_onset": "along c", "lowest_plasmon_eV": 11.9, "interband_onset_eV": null, "reflectance_percent": {"450 nm": 55, "550 nm": 66, "633 nm": 65, "650 nm": 64}, "permittivity_at_633_nm": {"ε1": -8.9, "ε2": 25}, "interband_ε2": {"0.5 eV": 23, "0.75 eV": 24, "1 eV": 31, "1.25 eV": 43, "1.5 eV": 34, "2 eV": 24, "3 eV": 12, "5 eV": 6.6}, "plasmonic_quality_−ε1/ε2_at_633_nm": 0.36, "colour_CIELAB": {"L*": 85, "a*": -3, "b*": 8, "C*": 9}, "sunlight_absorbed_by_an_opaque_piece_percent": 36, "daylight_through_a_10_nm_film_percent": 22, "width_of_hyperbolic_range_eV": 0.0, "absorption_of_a_small_sphere_in_water_um2_per_um3": {"400 to 700 nm": 17, "700 to 1350 nm": 4.0}, "mean_interband_ε2_from_800_to_2500_nm": 32}, "ground_state": {"method": "r²SCAN", "program": "dft", "energy_above_hull_meV_per_atom": 96, "magnetic_order": "none"}, "notes_on_the_results": {"notes": ["The free electrons' plasma energy is 4.91 eV (4.7 across c and 5.3 along c). The plasmon is given for light polarised along c, where the crystal conducts best. That polarisation's ε₁ first rises through zero at 0.89 eV, but with an ε₂ of 15 that is too damped to count as a plasmon. The lowest zero that is sharp, or has little loss, is the plasmon at 11.90 eV.", "Up to 8 eV, the mean ε₂ of the transitions between bands has a local peak of 43 at 1.2 eV. For light polarised along c, the ε₂ of the transitions between bands is already over 1 at 0.3 eV, the lowest energy that is looked at, so no onset is given. A clear window, in which it stays under 1 just above the plasmon, is looked for only where the plasmon lies under 5 eV.", "At 633 nm, depending on the polarisation, it reflects 63% across c and 68% along c, a contrast of 6 points by the unrounded values.", "The absorption of a small sphere of it in water has no strong, clear peak between 0.5 and 5 eV, but rises to 80 μm² per μm³ by 5 eV. The sphere's plasmon needs ε₁ near −3.5 and a small ε₂.", "From 1.20 eV to 1.48 eV, ε₁ is negative for one polarisation and positive for another, and that is the widest of several such stretches. But to count as hyperbolic it has to be larger in size than ε₂ in both, and no such range is 0.05 eV wide. Within that stretch it comes nearest at 1.32 eV, where ε is −9.0 + 44i across c and 9.0 + 42i along c.", "The remaining notes are on the crystal's structure and ground state.", "The crystal lies 96 meV per atom above another structure of this formula, one from OQMD in space group Cmcm."]}, "run_times": {"this_property": ["r²SCAN single point with independent-particle optics (6 atoms, 704 k-points, 69 bands, k·p interpolation between the k-points): 60 s on 4 vCPUs (Intel Xeon)."]}}